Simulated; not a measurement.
{"formula": "La8NiRh5", "space_group": "I-4", "property": "electric field gradients and quadrupole couplings", "method": {"name": "r²SCAN", "program": "our DFT code", "known_error": "In our tests on 74 crystals, 83 quadrupole couplings of various elements lay typically 10% from the measured ones, and within 25% four times in five, though small ones can be far off."}, "notes": ["The gradients are for atoms at rest. Vzz is the tensor's principal value of largest size. A coupling is the size of eQVzz/h, for the isotope's tabulated quadrupole moment Q (Stone, IAEA, INDC(NDS)-0833, 2021). A site's number counts its element's sites in the structure's order.", "The gradient at Ni is less sure than the known error says. In our repeats of gradients over 0.3 × 10²¹ V/m² that passed our other checks, our DFT code's and VASP's sizes differed by over a quarter at 17 of 48 sites of Ni and 12 of 44 of Ir, against 4% of all others."], "caution": "Some of these results are doubtful; see the notes after them.", "structure": {"cell": {"a": 8.971, "c": 8.99}, "sites": [["La", "8g", 0.0533, 0.1973, 0.3229], ["La", "8g", 0.0544, 0.3031, 0.9279], ["Ni", "2a", 0, 0, 0], ["Rh", "2c", 0, 0.5, 0.25], ["Rh", "8g", 0.1284, 0.2524, 0.6243]], "relaxed_in": "r²SCAN", "starting_structure": "a calculated one from the Alexandria database"}, "values": {"sites": {"La1": {"Vzz_1e21_V_per_m2": -5.42, "asymmetry": 0.12, "Vzz_axis": "at 61° to its shortest bond (to Rh)", "isotope": "139La", "quadrupole_coupling_size_MHz": 27.0, "highest_NQR_line_MHz": 5.78}, "La2": {"Vzz_1e21_V_per_m2": -5.44, "asymmetry": 0.2, "Vzz_axis": "at 60° to its shortest bond (to Rh)", "isotope": "139La", "quadrupole_coupling_size_MHz": 27.1, "highest_NQR_line_MHz": 5.78}, "Ni": {"Vzz_1e21_V_per_m2": -7.79, "asymmetry": 0.0, "isotope": "61Ni", "quadrupole_coupling_size_MHz": 30.5, "highest_NQR_line_MHz": 15.3}, "Rh1": {"Vzz_1e21_V_per_m2": -12.5, "asymmetry": 0.0}, "Rh2": {"Vzz_1e21_V_per_m2": -12.8, "asymmetry": 0.04}}}, "ground_state": {"method": "r²SCAN", "program": "our DFT code", "energy_above_hull_meV_per_atom": 1, "magnetic_order": "none"}, "notes_on_the_results": {"notes": ["At Ni, Rh1 and Rh2, a coarser mesh of k-points may change the gradient by up to a quarter, or by 0.04 × 10²¹ V/m² where it is small."]}, "run_times": {"this_property": ["Our DFT code, r²SCAN single point with electric field gradients, 2 runs (14 atoms): 22 s (256 k-points) and 45 s (500 k-points) on 16 vCPUs (AMD EPYC)."]}}